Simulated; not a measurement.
{"formula": "YAl3N4", "space_group": "Cm", "property": "a dopant's or impurity's charge states, levels and formation energy", "of": {"defect": "P on N's site", "site": ["N", "2a", 0.3036, 0, 0.2896]}, "series": ["Guests on N's site in YAl3N4 (Cm)", "P on N's site in different crystals"], "results": {"r²SCAN": {"method": {"name": "r²SCAN supercell at one k-point, searched from several starting structures in PBEsol, corrected for its size, and set against HSE06's band edges, with the energies of the states that are stable or nearly so from a larger supercell of 144 atoms", "program": "VASP 6.6.1 for the supercells and the alignment of the band edges, and our DFT code for the host's permittivities, gap in HSE06 and competing phases, with our own scripts for the search, the relaxations and the size correction", "known_error": "As it's run here, against 16 measured levels of s and p elements on a site (12 in Si or Ge), this method was 0.09 eV off on average, or 7% of the gap (34% at worst), where guessing mid-gap is 31% off. That passed our mark. It gave no value for 2 more. The tests of the method as it's run here weren't blind: the calculation, and our rules for which values count, were refined after results on those cases had been seen, though nothing was fitted to them. Formation energies were checked only for 8 interstitial 3d metals in Si, and were 0.43 eV (16%) from measured ones on average, and mostly too low.", "formation_energies": "They are VASP's, all lowered by 0.14 eV, which is our DFT code's difference from it on single points at a charge of 0, each with its own elements. That is because VASP's PAW files here are lighter."}, "values": {"host_band_gap_in_HSE06_eV": 3.71, "stable_charges": [0], "further_charges_may_be_stable": true, "transition_levels": [], "formation_energy_with_fermi_level_at_valence_band_top_eV": {"0": 0.81, "-1": 5.25}, "formation_energy_with_fermi_level_in_mid_gap_eV": 0.81, "growth_for_these_energies": {"chemical_potentials_from_elements_at_0_K_eV": {"P": 0.0, "N": 0.0}}}, "bader_charges": {"method": "Bader's partition of r²SCAN's density in our DFT code, on VASP's structures and spins, in units of e. They are usually much smaller than formal charges.", "by_the_cell's_charge": {"+3": {"guest": -0.4, "atom_that_it_replaces": -2.46, "nearest_neighbours": [{"element": "N", "count": 1, "mean_charge": -2.05, "in_the_perfect_crystal": -2.17}]}, "+2": {"guest": -0.91, "atom_that_it_replaces": -2.46, "nearest_neighbours": [{"element": "N", "count": 1, "mean_charge": -2.1, "in_the_perfect_crystal": -2.17}]}, "0": {"guest": -2.31, "atom_that_it_replaces": -2.46, "nearest_neighbours": [{"element": "Y", "count": 1, "mean_charge": 1.96, "in_the_perfect_crystal": 1.93}, {"element": "Al", "count": 4, "mean_charge": 2.44, "in_the_perfect_crystal": 2.48}]}}}, "second_code": {"method": "Our DFT code repeated the stable states in r²SCAN as single points on VASP's structures and spins, with its own PAW files and its own energies of the elements. It then searched each for a lower electronic state, with the spin free and the atoms held. The structures, the band edges, any change in a larger supercell and any hydrogen-like estimate are taken from the first calculation, so those aren't checked.", "formation_energy_from_the_elements_in_mid_gap": {"VASP_eV": 0.95, "dft_eV": 0.81, "difference_as_percent": -14.3}, "search_by_charge": {"+3": "It found no state more than 0.05 eV lower.", "+2": "It found no state more than 0.05 eV lower.", "0": "It found no state more than 0.05 eV lower."}}}, "HSE06": {"method": {"name": "HSE06 supercell at one k-point, with the atoms relaxed from where r²SCAN left them after a search in PBEsol, and corrected for its size, with r²SCAN's changes of energy in a larger supercell of 144 atoms", "program": "Our DFT code, after the semilocal runs in VASP 6.6.1, with our own scripts for the search, the relaxations and the size correction", "known_error": "As it's run here, against 18 measured levels of s and p elements on a site (13 in Si or Ge), this method was 0.08 eV off on average, or 9% of the gap (36% at worst), and mostly too high, where guessing mid-gap is 32% off. That passed our mark. The tests of the method as it's run here weren't blind: the calculation, and our rules for which values count, were refined after results on those cases had been seen, though nothing was fitted to them."}, "values": {"host_band_gap_eV": 3.73, "stable_charges": null, "transition_levels": [{"charges": "+3/+2", "above_valence_band_eV": null, "below_conduction_band_eV": null}, {"charges": "+2/0", "above_valence_band_eV": null, "below_conduction_band_eV": null}]}}, "DD-RSH-CAM": {"method": {"name": "DD-RSH-CAM supercell at one k-point, with the atoms relaxed from where r²SCAN left them after a search in PBEsol, and corrected for its size, with r²SCAN's changes of energy in a larger supercell of 144 atoms", "program": "Our DFT code, after the semilocal runs in VASP 6.6.1, with our own scripts for the search, the relaxations and the size correction", "known_error": "As it's run here, against 16 measured levels of s and p elements on a site (13 in Si or Ge), this method was 0.10 eV off on average, or 10% of the gap (42% at worst), and mostly too high, where guessing mid-gap is 31% off. That passed our mark. It gave no value for 2 more. The tests of the method as it's run here weren't blind: the calculation, and our rules for which values count, were refined after results on those cases had been seen, though nothing was fitted to them."}, "values": {"host_band_gap_eV": 4.26, "stable_charges": null, "transition_levels": [{"charges": "+3/+2", "above_valence_band_eV": null, "below_conduction_band_eV": null}, {"charges": "+2/0", "above_valence_band_eV": null, "below_conduction_band_eV": null}]}}}, "agreement": "This defect has settled charges or levels only in r²SCAN, so no other functional confirms them.", "formation_energy_from_the_elements_in_mid_gap": {"about": "The guest comes from its element at 0 K, and any atom that it replaces returns to its own, so no compound limits their chemical potentials. The Fermi level is in the middle of HSE06's gap, and each method has its own lowest charge there. The elements have r²SCAN's structures and magnetic orders in each method, but for weak moments and moves worth under 0.05 eV, and any change that r²SCAN found in a larger supercell is added in each. Unless it's noted otherwise, the r²SCAN and rev-vdW-DF2 values are VASP's, shifted by our DFT code's difference from it on single points in r²SCAN. The HSE06 value comes from the same code and supercells as its levels, with no dispersion forces. The rev-vdW-DF2 value comes from single points in VASP on r²SCAN's structures and spins, at each charge within 0.5 eV of the lowest in r²SCAN. HSE06's and rev-vdW-DF2's formation energies haven't been checked against measurements.", "r²SCAN": {"program": "VASP, shifted towards our DFT code", "charge": 0, "energy_eV": 0.81}, "HSE06": {"program": "our DFT code", "charge": 0, "energy_eV": 0.51, "by_charge_with_fermi_level_at_valence_band_top_eV": {"0": 0.51}}, "rev-vdW-DF2": {"program": "VASP, shifted towards our DFT code", "charge": 0, "energy_eV": 1.04}, "agreement": {"on_the_sign": "they agree", "spread_eV": 0.53, "spread_as_percent_of_the_mean_size": 67}}, "explaining_quantities": {"about": "These are for the first supercell, and the charges that came out stable, except those whose energy is only an estimate. Each functional relaxes from the last one's structure, and stops once it's predicted to gain under 8 meV more (16 in r²SCAN, after its first step), so distances may be a few hundredths of an Å off its own minimum, or still the last one's. One k-point can split bonds that should be equal, by as much as 6% for a soft centre in a narrow gap, and so a splitting of that size doesn't show a real distortion. A guest's move off its site may be false too. Orbitals are Kohn–Sham ones at the supercell's one k-point, which misses the band edges, and count from that functional's own valence-band top with no correction for the cell's charge, so they aren't transition levels. The nearest atoms needn't all be bonded.", "host_band_edges_on_r²SCAN's_structure_with_the_mean_potentials_aligned": {"r²SCAN": {"valence_band_top_eV": 0.0, "conduction_band_bottom_eV": 2.99}, "HSE06": {"valence_band_top_eV": -0.67, "conduction_band_bottom_eV": 3.04}}, "host_static_permittivity_in_r²SCAN_principal_values": [9.7, 9.8, 11.6], "r²SCAN": {"moments_and_shares": "within VASP's atomic spheres", "nearest_atoms_of_the_replaced_atom_Å": {"Al": [2.0, 2.0, 2.02, 2.06]}, "by_charge": {"+3": {"is_settled": false, "nearest_atoms_Å": {"N": [1.67], "Al": [2.38, 2.48, 2.48]}, "guest_off_its_site_Å": 0.24, "largest_move_of_a_host_atom_Å": 1.4, "the_cell's_moment_μB": 1, "moment_on_the_guest_μB": 0.17, "highest_filled_orbital": {"eV": -0.06, "percent_on_the_guest": 14}, "lowest_empty_orbital": {"eV": 0.79, "percent_on_the_guest": 27}}, "+2": {"is_settled": false, "nearest_atoms_Å": {"N": [1.74], "Al": [2.35, 2.35, 2.38]}, "guest_off_its_site_Å": 0.16, "largest_move_of_a_host_atom_Å": 1.38, "the_cell's_moment_μB": 0, "highest_filled_orbital": {"eV": 0.43, "percent_on_the_guest": 20}, "lowest_empty_orbital": {"eV": 2.4, "percent_on_the_guest": 5}}, "0": {"no_atom_moved_in_this_functional": true, "nearest_atoms_Å": {"Al": [2.34, 2.34, 2.39, 2.44]}, "guest_off_its_site_Å": 0.11, "largest_move_of_a_host_atom_Å": 0.49, "the_cell's_moment_μB": 0, "highest_filled_orbital": {"eV": 0.0, "percent_on_the_guest": 10}, "lowest_empty_orbital": {"eV": 3.77, "percent_on_the_guest": 1}}}}, "HSE06": {"moments_and_shares": "Hirshfeld's and Voronoi's, in our DFT code", "nearest_atoms_of_the_replaced_atom_Å": {"Al": [2.0, 2.0, 2.03, 2.07]}, "by_charge": {"+3": {"is_settled": false, "nearest_atoms_Å": {"N": [1.66], "Al": [2.4, 2.51, 2.51]}, "guest_off_its_site_Å": 0.27, "largest_move_of_a_host_atom_Å": 1.37, "the_cell's_moment_μB": 1, "moment_on_the_guest_μB": 0.37, "highest_filled_orbital": {"eV": 0.15, "percent_on_the_guest": 27}, "lowest_empty_orbital": {"eV": 1.74, "percent_on_the_guest": 36}}, "+2": {"is_settled": false, "nearest_atoms_Å": {"N": [1.74], "Al": [2.37, 2.37, 2.39]}, "guest_off_its_site_Å": 0.18, "largest_move_of_a_host_atom_Å": 1.36, "the_cell's_moment_μB": 0, "highest_filled_orbital": {"eV": 0.59, "percent_on_the_guest": 29}, "lowest_empty_orbital": {"eV": 3.26, "percent_on_the_guest": 5}}, "0": {"is_settled": false, "nearest_atoms_Å": {"Al": [2.33, 2.33, 2.38, 2.45]}, "guest_off_its_site_Å": 0.09, "largest_move_of_a_host_atom_Å": 0.48, "the_cell's_moment_μB": 0, "highest_filled_orbital": {"eV": 0.11, "percent_on_the_guest": 23}, "lowest_empty_orbital": {"eV": 4.56, "percent_on_the_guest": 1}}}}, "DD-RSH-CAM": {"moments_and_shares": "Hirshfeld's and Voronoi's, in our DFT code", "nearest_atoms_of_the_replaced_atom_Å": {"Al": [2.0, 2.0, 2.03, 2.07]}, "by_charge": {"+3": {"is_settled": false, "nearest_atoms_Å": {"N": [1.66], "Al": [2.39, 2.51, 2.51]}, "guest_off_its_site_Å": 0.28, "largest_move_of_a_host_atom_Å": 1.37, "the_cell's_moment_μB": 1, "moment_on_the_guest_μB": 0.37, "highest_filled_orbital": {"eV": 0.18, "percent_on_the_guest": 29}, "lowest_empty_orbital": {"eV": 2.46, "percent_on_the_guest": 36}}, "+2": {"is_settled": false, "nearest_atoms_Å": {"N": [1.74], "Al": [2.38, 2.38, 2.39]}, "guest_off_its_site_Å": 0.19, "largest_move_of_a_host_atom_Å": 1.35, "the_cell's_moment_μB": 0, "highest_filled_orbital": {"eV": 0.71, "percent_on_the_guest": 32}, "lowest_empty_orbital": {"eV": 3.95, "percent_on_the_guest": 5}}, "0": {"is_settled": false, "nearest_atoms_Å": {"Al": [2.34, 2.34, 2.39, 2.46]}, "guest_off_its_site_Å": 0.1, "largest_move_of_a_host_atom_Å": 0.5, "the_cell's_moment_μB": 0, "highest_filled_orbital": {"eV": 0.17, "percent_on_the_guest": 31}, "lowest_empty_orbital": {"eV": 5.17, "percent_on_the_guest": 1}}}}}, "structure": {"host": {"relaxed_in": "r²SCAN", "relaxed_by": "our DFT code", "cell": {"a": 11.845, "b": 3.271, "c": 5.736, "beta": 118.34}, "sites": [["Y", "2a", 0, 0, 0], ["Al", "2a", 0.2359, 0, 0.8852], ["Al", "2a", 0.4979, 0, 0.4855], ["Al", "2a", 0.7508, 0, 0.414], ["N", "2a", 0.053, 0, 0.6809], ["N", "2a", 0.3036, 0, 0.2896], ["N", "2a", 0.5731, 0, 0.2669], ["N", "2a", 0.7878, 0, 0.784]], "starting_structure": "an ordered model of a disordered alloy, made by putting other elements into a structure from the Materials Project or the Crystallography Open Database and relaxing it with the learned potential PET-OMat"}, "defect_in_r²SCAN": {"supercell_vectors_Å": [[0.0, -9.812, 0.0], [9.133, 0.0, 5.029], [-8.634, -4.906, 5.067]], "the_16_nearest_atoms_from_the_guest_by_charge_Å": {"+3, not settled": [["N", 1.67, 0.0, -0.05], ["Al", 0.04, 0.0, -2.38], ["Al", -1.3, -1.9, 0.92], ["Al", -1.3, 1.9, 0.92], ["Al", 2.28, 0.0, 1.7], ["N", 0.98, -1.65, -2.53], ["N", 0.98, 1.66, -2.53], ["Y", -3.04, 0.0, -1.22], ["N", -0.19, -3.29, 0.19], ["N", -0.19, 3.3, 0.18], ["N", -2.89, 1.66, 0.06], ["N", -2.89, -1.66, 0.06], ["N", 1.84, 1.71, 2.24], ["N", 1.84, -1.7, 2.25], ["Y", 2.81, 1.56, -1.27], ["Y", 2.81, -1.54, -1.28]], "+2, not settled": [["N", 1.73, 0.0, -0.16], ["Al", -1.21, -1.86, 0.78], ["Al", -1.21, 1.86, 0.78], ["Al", 0.08, 0.0, -2.37], ["Al", 2.33, 0.0, 1.57], ["Y", -2.95, 0.0, -1.29], ["N", 1.01, -1.66, -2.61], ["N", 1.01, 1.66, -2.61], ["N", -2.86, 1.67, -0.03], ["N", -2.86, -1.68, -0.03], ["N", -0.14, 3.33, 0.09], ["N", -0.14, -3.33, 0.09], ["N", 1.9, 1.71, 2.16], ["N", 1.9, -1.71, 2.16], ["Y", 2.83, -1.56, -1.35], ["Y", 2.84, 1.55, -1.34]], "0": [["Al", -1.22, -1.85, 0.73], ["Al", -1.22, 1.85, 0.73], ["Al", 0.21, 0.0, -2.38], ["Al", 2.1, -0.01, 1.23], ["Y", -2.76, 0.0, -1.38], ["N", 1.94, 1.67, 2.07], ["N", 1.95, -1.68, 2.07], ["N", 1.07, -1.66, -2.65], ["N", 1.08, 1.67, -2.65], ["N", -0.11, -3.32, 0.06], ["N", -0.11, 3.32, 0.06], ["N", -2.87, 1.7, -0.08], ["N", -2.87, -1.7, -0.09], ["N", 3.37, 0.0, -0.07], ["N", -1.7, -1.68, 2.57], ["N", -1.7, 1.68, 2.57]]}}}, "notes": {"on all the methods": ["Charges from +4 to −4 were calculated, in a supercell of 72 atoms whose images lie 9.8 Å apart. There, at one mean-value k-point, away from Γ, VASP relaxed 251 defect structures with PBEsol, and then, with r²SCAN, the best at each charge that the defect held. A relaxation stops, often at its first step in the second functional, once it is predicted to gain under 4 meV more in the first or 8 meV in the second (16 after its first step), and that gain is counted. One that runs out of steps may have up to 50 meV left. The size correction (after Kumagai and Oba) uses a static permittivity of 9.7 to 11.6 by axis. Of the structures in PBEsol, 84 began from random distortions on the reported site, at charges of +4, +3, +2, +1, 0, −1 and −2, and 24 of these came to no usable end. Where PBEsol left other forms near the best there, the lowest few were relaxed in r²SCAN too. Last, four in PBEsol began from the best structure of a nearby charge. That stage found no clearly lower state that is counted. Since the first supercell's size can decide between close structures, one more of them, at a charge of 0, was relaxed in r²SCAN in a larger one too. For the charge 0 such a structure lies 0.10 eV (3% of HSE06's gap) below the earlier choice there, and 0.21 eV above it in the first supercell. It takes that one's place in both cells. A structure that was replaced didn't go on to the hybrids, in which it could be the lower. Each of three sites of N had its own search through the charges. The numbers here are for the site N2, on which the defect costs least in r²SCAN, to within 0.1 eV, in mid-gap. Of the four sites that N has, only three were calculated.", "The levels on the other sites are only for information, and are from r²SCAN's energies in the first supercell, counted from HSE06's valence-band top. On N1 it costs 2.48 eV more in mid-gap, and has (+2/0) at 1.23 eV. On N3 it costs 3.91 eV more in mid-gap, and has (+6/+5) at 0.58 eV; (+5/+4) at 0.80 eV; (+4/+2) at 1.54 eV; (+2/0) at 2.13 eV.", "An electron that might trap itself beside it wasn't sought.", "At a charge of −1 and −2 the larger supercell changed the energy by far more than is usual, so the two cells may have relaxed to different structures, and the energies and levels there are less sure.", "Only the nearest neighbours are listed, so longer bonds may be left out.", "An element's sites are numbered in the order in which the structure lists them.", "Every value leaves out spin–orbit coupling, which in r²SCAN hardly changes the host's gap.", "The host was relaxed with its symmetry kept. On a coarser k-mesh that both codes took, VASP's gap with the supercell's PAW files differs from our DFT code's in HSE06 by −0.021 eV (−0.6%), and in DD-RSH-CAM by −0.032 eV (−0.8%).", "DD-RSH-CAM's share of exact exchange comes from the electronic permittivity in r²SCAN, and wasn't made self-consistent. Fitted to the screening in the random-phase approximation on r²SCAN's bands, its inverse range is 1.39 Å⁻¹.", "The search can still miss a lower structure. In 91 settled defects of a random sample, twelve further random starting structures at each charge that they held lowered the least energy at some Fermi level by over 0.1 eV in 11, in r²SCAN's first supercell. The median of those falls was 0.4 eV (17% of the gap), and the largest 1.9 eV. Counting unstable charges too, 27 of 424 states fell by over 0.1 eV. This record's values include no such further random structures.", "To scale any error here, 0.1 eV is 2.7% of this crystal's gap in HSE06. The tests and other runs of ours that the methods' notes cite mostly used earlier builds of the programs."], "on r²SCAN": ["Aligned by the mean electrostatic potential, HSE06's valence-band top lies 0.67 eV below r²SCAN's, and its conduction-band bottom 0.05 eV above r²SCAN's, whose gap is 2.99 eV with the supercell's settings. Unless it is said below, a deep level stays put while those edges move, so its depth changes by that edge's shift.", "With r²SCAN, VASP also relaxed the states that are stable or nearly so in a larger supercell, of 144 atoms whose images lie 12.4 Å apart, and corrected them likewise. That changed their energies by −0.37 eV at +3, −0.16 eV at +2, −0.16 eV at +1, −0.03 eV at 0, +1.01 eV at −1 and +1.23 eV at −2. The results include those changes, while the structures and the relaxation that follows a capture are the first cell's. Any other charge takes the change of the nearest one that was repeated, or of that one's earlier structure where the larger cell chose another. Counting from the valence-band top, and with the structures that the larger cell chose, the first cell alone gave (+3/+2) at 0.36 eV; (+2/0) at 0.90 eV; (0/−1) at 3.39 eV. Not all of that is settled. A still larger cell might move (+3/+2) by up to as much again, either way.", "At a charge of 0, it has 4 Al at 2.34 to 2.44 Å and 1 Y at 3.09 Å, where N had 4 Al at 2.00 to 2.06 Å and 1 Y at 3.16 Å. At a charge of +2, it has 1 N at 1.74 Å, where N had 4 Al at 2.00 to 2.06 Å (of which 4 Al are now 2.35 to 2.81 Å away), and one N atom has moved 1.4 Å towards the defect's site. At a charge of +3, with one unpaired electron and 52% of the atoms' spin on one P and one N, it has 1 N at 1.67 Å, where N had 4 Al at 2.00 to 2.06 Å (of which 4 Al are now 2.38 to 2.85 Å away), and one N atom has moved 1.4 Å towards the defect's site.", "The following capture's numbers are only for information, and aren't settled, since the energy of one of its two charges isn't. At a charge of +2 the defect can capture an electron from the conduction-band bottom, which frees 2.60 eV. The atoms then rearrange, by 7.0 amu^½ Å in mass-weighted distance, and give 1.60 eV to phonons, so the emission peaks at 1.00 eV. Of that relaxation, 0.18 eV is the correction for the cell's size, mostly for the ions' polarisation beyond it. The motion and its forces are only those within the cell. An atom moves by 1.5 Å or more, even to the nearest copy of the final structure. Any error in HSE06's gap passes into these energies. So this capture's relaxation probably includes a step from one well to another, which one pair of parabolas doesn't describe, and no phonon energy, Huang–Rhys factor, barrier or width is given. This capture is at the level (+2/+1), 1.11 eV above the valence-band top and 2.60 eV below the conduction-band bottom. That isn't among the levels above, since the state at a charge of +1 misses being stable by 0.14 eV where it comes nearest. In that state, with one unpaired electron and 40% of the atoms' spin on one P, it has 4 Al at 2.32 to 2.84 Å and 1 Y at 3.16 Å, where N had 4 Al at 2.00 to 2.06 Å and 1 Y at 3.16 Å, and one Al atom has moved 0.8 Å away from the defect's site.", "At a charge of +2, but for the move of the valence-band top to HSE06's, holes are bound hardly more deeply than in the perfect crystal, if at all, and may lie on the host. So that charge isn't counted. At a charge of −4 the atoms that have moved form a chain of bonds from the defect to its own image, and that structure has no energy from a larger supercell. In r²SCAN, 58 other states with such a chain rose in one by a median of 0.4 eV (6% of the gap) more than is usual for their crystal and charge, so the energy and levels at that charge aren't settled. Whether a charge more positive than 0 is stable isn't known, since that turns on an energy that this method can't give.", "These numbers aren't settled, and are only for information. With the Fermi level at the valence-band top, the formation energy came out at −1.35 eV at a charge of +4, −1.69 eV at +3, −1.12 eV at +2, −0.01 eV at +1 and 18.48 eV at −4. Counted from the valence-band top, the runs put the level (+3/+2) at 0.57 eV and the level (+2/0) at 0.96 eV.", "With the Fermi level at the valence-band top, the formation energy is 9.30 eV at a charge of −2 and 13.83 eV at −3. By these runs those charges are never stable, and in a larger cell the defect may not keep them.", "HSE06 often makes so wide a gap too narrow, by a few tenths of an eV or, in the widest, by over 2 eV, so levels may lie further from one edge or both than is given, and one just inside the true gap may be missed. The edges' error also passes into the formation energies of charged states, and of those with a shallow or localised carrier.", "The formation energies count from the elements at 0 K, and not from a real growth, since a compound that limits that is held out so that predictions can be checked on it. So they don't tell how readily the defect forms, and may be below zero."], "on HSE06": ["Our DFT code then relaxed the perfect cell and ten of the defect's structures in HSE06, on the same lattice. The perfect cell's atoms moved by up to 0.01 Å, which gained 0.02 eV, and the defect's structures were given the same moves beforehand. The valence-band top and the gap of 3.73 eV are HSE06's by our DFT code for the crystal's own cell, whose atoms were relaxed likewise, but on a k-mesh and with its symmetry kept. That widened the gap by 0.02 eV.", "The study in r²SCAN has these doubts. At a charge of +2, but for the move of the valence-band top to HSE06's, holes are bound hardly more deeply than in the perfect crystal, if at all, and may lie on the host. So that charge isn't counted. At a charge of −4 the atoms that have moved form a chain of bonds from the defect to its own image, and that structure has no energy from a larger supercell. In r²SCAN, 58 other states with such a chain rose in one by a median of 0.4 eV (6% of the gap) more than is usual for their crystal and charge, so the energy and levels at that charge aren't settled. Whether a charge more positive than 0 is stable isn't known, since that turns on an energy that this method can't give. The hybrid started only from its structures, so a level beside a charge of +2 isn't settled here either.", "At each structure's end our DFT code searched for a lower electronic state, with the net spin free. The atoms were held in that search, so it can miss a state that is lower only once they have moved. For the states that count it found none more than 0.03 eV lower.", "With r²SCAN, VASP also relaxed the states that are stable or nearly so in a larger supercell, of 144 atoms whose images lie 12.4 Å apart, and corrected them likewise. That changed their energies by −0.37 eV at +3, −0.16 eV at +2, −0.16 eV at +1, −0.03 eV at 0, +1.01 eV at −1 and +1.23 eV at −2. HSE06 wasn't run in that cell, and its energies at those charges are given the same changes. A still larger cell might move a level by up to as much again, either way. Any other charge takes the change of the nearest one that was repeated, or of that one's earlier structure where the larger cell chose another.", "As the Fermi level rises through the gap, the defect's charge seems to go from +3 to +2, then 0. (+3/+2) isn't settled, and came out 0.51 eV above the valence-band top and 3.22 eV below the conduction-band bottom. (+2/0) isn't settled, and came out 0.95 eV above the valence-band top and 2.78 eV below the conduction-band bottom. It takes more than one electron at once (negative U), and there the charge +1 lies 0.28 eV higher. No negative state was found to be stable in the gap.", "Counting from the valence-band top, the study from r²SCAN's energies, in HSE06's gap of 3.71 eV on r²SCAN's structure, has (+3/+2) at 0.57 eV; (+2/0) at 0.96 eV. Not all of that study's levels are settled.", "At a charge of 0, it has 4 Al at 2.33 to 2.45 Å and 1 Y at 3.08 Å, where N had 4 Al at 2.00 to 2.07 Å and 1 Y at 3.16 Å. At a charge of +2, it has 1 N at 1.74 Å, where N had 4 Al at 2.00 to 2.07 Å (of which 4 Al are now 2.37 to 2.80 Å away), and one N atom has moved 1.4 Å towards the defect's site. At a charge of +3, with one unpaired electron and 54% of the atoms' spin on one P and one N, it has 1 N at 1.66 Å, where N had 4 Al at 2.00 to 2.07 Å (of which 4 Al are now 2.40 to 2.83 Å away), and lies 0.3 Å off the site, and one N atom has moved 1.4 Å towards the defect's site.", "At a charge of −2 it can rearrange, but the best such structure that was found misses being stable by 0.78 eV where it comes nearest: it has 4 Al at 2.41 to 2.56 Å and 1 Y at 3.02 Å, where N had 4 Al at 2.00 to 2.07 Å and 1 Y at 3.16 Å, and one N atom has moved 1.2 Å off its site.", "The defect's own relaxation in HSE06 gained 0.06 eV at +4, 0.02 eV at +3, 0.02 eV at +2, 0.01 eV at +1, 0.01 eV at 0, 0.02 eV at −1, 0.01 eV at −2, 0.01 eV at −3 and 0.02 eV at −4.", "The following capture's numbers are only for information, and aren't settled, since one of its two states isn't counted as stable. At a charge of +2 the defect can capture an electron from the conduction-band bottom, which frees 2.50 eV. The atoms then rearrange, by 7.0 amu^½ Å in mass-weighted distance, and give 1.47 eV to phonons, so the emission peaks at 1.02 eV. Of that relaxation, 0.17 eV is the correction for the cell's size, mostly for the ions' polarisation beyond it. The motion and its forces are only those within the cell. An atom moves by 1.5 Å or more, even to the nearest copy of the final structure. Any error in HSE06's gap passes into these energies. So this capture's relaxation probably includes a step from one well to another, which one pair of parabolas doesn't describe, and no phonon energy, Huang–Rhys factor, barrier or width is given. This capture is at the level (+2/+1), 1.23 eV above the valence-band top and 2.50 eV below the conduction-band bottom. That isn't among the levels above, since the state at a charge of +1 misses being stable by 0.28 eV where it comes nearest. In that state, with one unpaired electron and 49% of the atoms' spin on one P, it has 4 Al at 2.33 to 2.92 Å and 1 Y at 3.18 Å, where N had 4 Al at 2.00 to 2.07 Å and 1 Y at 3.16 Å, and one Al atom has moved 0.9 Å away from the defect's site.", "HSE06 often makes so wide a gap too narrow, by a few tenths of an eV or, in the widest, by over 2 eV, so levels may lie further from one edge or both than is given, and one just inside the true gap may be missed."], "on DD-RSH-CAM": ["Our DFT code then relaxed the perfect cell and ten of the defect's structures in DD-RSH-CAM, on the same lattice. The perfect cell's atoms moved by up to 0.01 Å, which gained 0.03 eV, and the defect's structures were given the same moves beforehand. The valence-band top and the gap of 4.26 eV are DD-RSH-CAM's by our DFT code for the crystal's own cell, whose atoms were relaxed likewise, but on a k-mesh and with its symmetry kept. That widened the gap by 0.04 eV. DD-RSH-CAM's share of exact exchange falls from 100% at short range to 20% at long range, which is the inverse of the crystal's electronic permittivity, and is half way between at 0.3 Å.", "The study in r²SCAN has these doubts. At a charge of +2, but for the move of the valence-band top to HSE06's, holes are bound hardly more deeply than in the perfect crystal, if at all, and may lie on the host. So that charge isn't counted. At a charge of −4 the atoms that have moved form a chain of bonds from the defect to its own image, and that structure has no energy from a larger supercell. In r²SCAN, 58 other states with such a chain rose in one by a median of 0.4 eV (6% of the gap) more than is usual for their crystal and charge, so the energy and levels at that charge aren't settled. Whether a charge more positive than 0 is stable isn't known, since that turns on an energy that this method can't give. The hybrid started only from its structures, so a level beside a charge of +2 isn't settled here either.", "At each structure's end our DFT code searched for a lower electronic state, with the net spin free. The atoms were held in that search, so it can miss a state that is lower only once they have moved. For the states that count it found none more than 0.03 eV lower.", "With r²SCAN, VASP also relaxed the states that are stable or nearly so in a larger supercell, of 144 atoms whose images lie 12.4 Å apart, and corrected them likewise. That changed their energies by −0.37 eV at +3, −0.16 eV at +2, −0.16 eV at +1, −0.03 eV at 0, +1.01 eV at −1 and +1.23 eV at −2. DD-RSH-CAM wasn't run in that cell, and its energies at those charges are given the same changes. A still larger cell might move a level by up to as much again, either way. Any other charge takes the change of the nearest one that was repeated, or of that one's earlier structure where the larger cell chose another.", "As the Fermi level rises through the gap, the defect's charge seems to go from +3 to +2, then 0. (+3/+2) isn't settled, and came out 0.96 eV above the valence-band top and 3.30 eV below the conduction-band bottom. (+2/0) isn't settled, and came out 1.39 eV above the valence-band top and 2.86 eV below the conduction-band bottom. It takes more than one electron at once (negative U), and there the charge +1 lies 0.26 eV higher. No negative state was found to be stable in the gap (though the crossing (0/−1) lies only 0.28 eV inside the conduction band).", "Counting from the valence-band top, the study from r²SCAN's energies, in HSE06's gap of 3.7 eV, has (+3/+2) at 0.57 eV; (+2/0) at 0.96 eV. That puts (+3/+2) 3.14 eV and (+2/0) 2.75 eV below HSE06's conduction-band bottom. Not all of that study's levels are settled.", "At a charge of 0, it has 4 Al at 2.34 to 2.46 Å and 1 Y at 3.08 Å, where N had 4 Al at 2.00 to 2.07 Å and 1 Y at 3.16 Å. At a charge of +2, it has 1 N at 1.74 Å, where N had 4 Al at 2.00 to 2.07 Å (of which 4 Al are now 2.38 to 2.79 Å away), and one N atom has moved 1.4 Å towards the defect's site. At a charge of +3, with one unpaired electron and 56% of the atoms' spin on one P and one N, it has 1 N at 1.66 Å, where N had 4 Al at 2.00 to 2.07 Å (of which 4 Al are now 2.39 to 2.84 Å away), and lies 0.3 Å off the site, and one N atom has moved 1.4 Å towards the defect's site.", "At a charge of −2 it can rearrange, but the best such structure that was found misses being stable by 0.41 eV where it comes nearest: it has 4 Al at 2.41 to 2.58 Å and 1 Y at 3.02 Å, where N had 4 Al at 2.00 to 2.07 Å and 1 Y at 3.16 Å, and one N atom has moved 1.2 Å off its site.", "The defect's own relaxation in DD-RSH-CAM gained 0.12 eV at +4, 0.04 eV at +3, 0.03 eV at +2, 0.03 eV at +1, 0.01 eV at 0, 0.04 eV at −1, 0.03 eV at −2, 0.03 eV at −3 and 0.04 eV at −4.", "The following capture's numbers are only for information, and aren't settled, since one of its two states isn't counted as stable. At a charge of +2 the defect can capture an electron from the conduction-band bottom, which frees 2.60 eV. The atoms then rearrange, by 7.0 amu^½ Å in mass-weighted distance, and give 1.50 eV to phonons, so the emission peaks at 1.10 eV. Of that relaxation, 0.17 eV is the correction for the cell's size, mostly for the ions' polarisation beyond it. The motion and its forces are only those within the cell. An atom moves by 1.5 Å or more, even to the nearest copy of the final structure. Any error in DD-RSH-CAM's gap passes into these energies. So this capture's relaxation probably includes a step from one well to another, which one pair of parabolas doesn't describe, and no phonon energy, Huang–Rhys factor, barrier or width is given. This capture is at the level (+2/+1), 1.66 eV above the valence-band top and 2.60 eV below the conduction-band bottom. That isn't among the levels above, since the state at a charge of +1 misses being stable by 0.26 eV where it comes nearest. In that state, with one unpaired electron and 51% of the atoms' spin on one P, it has 4 Al at 2.34 to 2.94 Å and 1 Y at 3.17 Å, where N had 4 Al at 2.00 to 2.07 Å and 1 Y at 3.16 Å, and one Al atom has moved 0.9 Å away from the defect's site."]}, "run_times": ["HSE06 single point, with a search for lower states, in our DFT code, 2 runs (72 atoms): 175 to 199 s each on 8 vCPUs (AMD EPYC).", "HSE06 relaxation, with a search for lower states, in our DFT code, 11 runs (72 atoms): 117 to 1,371 s each on 8 vCPUs (AMD EPYC, Intel Xeon).", "HSE06 band edges of the host in our DFT code (8 atoms): 15 s on 16 vCPUs (AMD EPYC).", "HSE06 relaxation of the host's own cell in our DFT code (8 atoms): 34 s on 8 vCPUs (AMD EPYC).", "HSE06 band edges of the host in our DFT code (8 atoms): 35 s on 8 vCPUs (Intel Xeon).", "DD-RSH-CAM single point, with a search for lower states, in our DFT code, 2 runs (72 atoms): 261 to 281 s each on 8 vCPUs (AMD EPYC).", "DD-RSH-CAM relaxation, with a search for lower states, in our DFT code, 11 runs (72 atoms): 179 to 1,802 s each on 8 vCPUs (AMD EPYC, Intel Xeon).", "DD-RSH-CAM band edges of the host in our DFT code (8 atoms): 25 s on 16 vCPUs (AMD EPYC).", "DD-RSH-CAM relaxation of the host's own cell in our DFT code (8 atoms): 42 s on 8 vCPUs (AMD EPYC).", "DD-RSH-CAM band edges of the host in our DFT code (8 atoms): 39 s on 8 vCPUs (AMD EPYC).", "HSE06 single point of a reference in our DFT code, 2 runs (2 to 4 atoms): 8 to 54 s each on 8 vCPUs (AMD EPYC, Intel Xeon).", "r²SCAN single point, with a search for lower states, in our DFT code, 4 runs (72 atoms): 29 to 60 s each on 8 vCPUs (AMD EPYC, Intel Xeon).", "r²SCAN single point of a reference in our DFT code, 2 runs (2 to 4 atoms): 3 to 4 s each on 8 vCPUs (AMD EPYC).", "G₀W₀ of the host in our DFT code (8 atoms): 34 s on 16 vCPUs (Intel Xeon).", "G₀W₀ of a doped supercell in our DFT code, 2 runs (72 atoms): 44 to 68 s each on 16 vCPUs (AMD EPYC)."]}